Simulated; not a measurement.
{"formula": "W9CoAl3C3", "space_group": "P6_3/mmc", "property": "electric field gradients and quadrupole couplings", "method": {"name": "r²SCAN", "program": "dft", "known_error": "In our tests on 74 crystals, none a known magnet or with a U, 83 quadrupole couplings lay typically 10% from the measured ones, but small ones can be far off, and in four salts with nearly degenerate d orbitals Fe's Mössbauer splittings were mostly 1.6 to 3 times too large."}, "notes": ["The gradients are for atoms at rest. Vzz is the tensor's principal value of largest size. A coupling is the size of eQVzz/h, for the isotope's tabulated quadrupole moment Q (Stone, IAEA, INDC(NDS)-0833, 2021). A site's number counts its element's sites in the structure's order.", "Spin–orbit coupling is left out, which can move the gradients at and beside W. In our tests it moved some heavy elements' by next to nothing, and Bi's in Bi₂Se₃ by over half.", "We haven't compared a gradient at W1 and W2 with measurement, so the known error doesn't cover it.", "The gradients are those of the magnetic state, whose order, uneven filling of the orbitals or slight distortion can give a site a gradient or an asymmetry that the structure's symmetry forbids. Where it makes a site's atoms differ, the largest is given. An NQR line leaves out the hyperfine field of that order, which would split it.", "The remaining notes are on the crystal's structure and ground state.", "r²SCAN puts the magnetic metals Cr, Fe and Co too low in energy beside many of their compounds, so one that has been made can seem unstable, most of all where that element is among its competing phases.", "r²SCAN can give a metal moments that are too large, or that the real one lacks, and can choose the wrong order."], "caution": "Some of these results are doubtful; see the notes after them.", "values": {"sites": {"W1": {"Vzz_1e21_V_per_m2": 13.5, "asymmetry": 0.28}, "W2": {"Vzz_1e21_V_per_m2": 15.3, "asymmetry": 0.72}, "Co": {"Vzz_1e21_V_per_m2": -4.79, "asymmetry": 0.0, "isotope": "59Co", "quadrupole_coupling_size_MHz": 48.6, "highest_NQR_line_MHz": 10.4}, "Al": {"Vzz_1e21_V_per_m2": 0.05, "asymmetry": 0.91, "Vzz_axis": "at right angles to c", "isotope": "27Al", "quadrupole_coupling_size_MHz": 0.166, "highest_NQR_line_MHz": 0.045}, "C": {"Vzz_1e21_V_per_m2": -0.74, "asymmetry": 0.34}}}, "structure": {"cell": {"a": 7.904, "c": 7.801}, "sites": [["W", "6h", 0.4485, 0.897, 0.25], ["W", "12k", 0.2027, 0.4054, 0.5704], ["Co", "2a", 0, 0, 0], ["Al", "6h", 0.1102, 0.2204, 0.25], ["C", "6g", 0.5, 0, 0]], "relaxed_in": "r²SCAN", "starting_structure": "a calculated one from the Open Quantum Materials Database"}, "ground_state": {"method": "r²SCAN", "program": "dft", "energy_above_hull_meV_per_atom": 73, "magnetic_order": "antiferromagnetic"}, "notes_on_the_results": {"notes": ["By Löwdin's projections, Al's p orbital along the axis of Vzz holds 0.83 electrons, and the two across it 0.89 each on average. These counts move charge from anions to cations, so they compare only between sites with like neighbours, and to about 0.03 electron. In our tests an imbalance of under 0.2 electron followed the gradient poorly.", "At W1, W2, Co and C, a coarser mesh of k-points may change the gradient by up to a quarter, or by 0.04 × 10²¹ V/m² where it is small.", "Where the asymmetry is near 1, Vzz's sign and axis say little."]}, "run_times": {"this_property": ["r²SCAN single point with electric field gradients, 2 runs (32 atoms, spin-polarised): 1.7 min (162 k-points) and 1.9 min (7×7×7 k-mesh) on 16 vCPUs (Intel Xeon).", "r²SCAN single point (32 atoms, 392 k-points, spin-polarised): 3.2 min on 16 vCPUs (Intel Xeon).", "Together these used 1.8 vCPU-hours."]}}